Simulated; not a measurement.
{"title": "the dangling bond of (*Si)₂(*SiH)Si• taking F from CH₂F₂, on Si(100)-(2×1), with one H on each dimer atom", "sort": "a dangling bond's halogenation", "process": "chemical etching, by neutral molecules or atoms in a vacuum, with no ions, light or solvent", "equation": "(*Si)₂(*SiH)Si• + CH₂F₂(g) → (*Si)₂(*SiH)SiF + CH₂F(g)", "notation": "A star marks an atom that is bound to the rest of the solid, a dot a dangling bond, and (g) one molecule or atom in the gas.", "surface": "Si(100)-(2×1), with one H on each dimer atom. On the reacting Si atom, H was taken off, which leaves a dangling bond.", "molecules": ["CH₂F₂, difluoromethane"], "series": [{"series": "A dangling bond takes a halogen from a molecule (the surface: Si(100)-(2×1), with one H on each dimer atom; the site: 1; the atom's end groups: none; the atom's bonds to the solid: 3)", "what_changes": "the etchant", "here": "CH₂F₂"}, {"series": "A dangling bond takes a halogen from a molecule (the etchant: CH₂F₂; the atom's end groups: none; the atom's bonds to the solid: 3)", "what_changes": "the surface and its site", "here": "Si(100)-(2×1), with one H on each dimer atom; site 1; (*Si)₂(*SiH)Si"}], "method": {"slab": "The slab was cut from the bulk crystal, with 7 atomic layers and an H-capped back. The lowest 2 layers and their H are held. For this record DFT relaxed all but the 32 held atoms of the slab's 79 (Si₅₆H₂₃), in a periodic cell of 10.87 by 10.87 Å at 90° (1.18 nm²) that is 27.5 Å high. The cell's sides and the held atoms' places were set beforehand, with our DFT code, another plane-wave PAW code.", "dft": "Plane-wave PAW DFT in VASP 6.6.1, with a cutoff of 500 eV, a 2×2 mesh of k-points shifted from Γ by 0.5 and 0.5 of a step, Gaussian smearing of 0.01 eV and a dipole correction. Each gas is one molecule in a box, at the same cutoff. The PAW datasets are VASP's C_GW_new, F_GW_new, H_GW and Si, whose projectors are applied in real space on slabs. Structures were converged on r²SCAN+rVV10's own forces, to 0.03 eV/Å unless a doubt says otherwise, by our optimiser, in which a learned potential only chooses the next point. Each energy is then a single point from a fresh start, with its total moment held at a whole number. Where a closed shell on a slab had orbitals that polarise easily, or a narrow gap, a start with opposed moments was tried too, and a triplet if that won, if the gap was narrow or, in r²SCAN+rVV10, if one atom had filled and empty levels close together. A molecule with a small gap was tried at other total moments. Other methods began from r²SCAN+rVV10's moments, and on a slab kept an open shell's total. The lowest state is given, and that search can miss a lower one. The values in HSE06-D3(BJ), rev-vdW-DF2 and RPBE are such single points on r²SCAN+rVV10's structures, and not those methods' own minima or saddles. RPBE has no dispersion term, so can put a state that dispersion binds, as it does a large adsorbed molecule, far too high. Short launches in RPBE start each run, seed its spins, and print the charges of r²SCAN+rVV10's orbitals, which they then hold still. Their energies and forces, of which VASP can warn, aren't used. HSE06's exact exchange is on VASP's coarser grid (PRECFOCK = Fast), which by an estimate puts about 1% of such cases off by 0.02 to 0.05 eV, or over 10% of a small value.", "search": "Paths were searched with the potential PET-MAD (PET-MAD-S 1.6, learned from r²SCAN without spin), with D3(BJ) added. From 1 choice of reacting atoms it relaxed 112 poses with the bonds half made, tried to climb from 20 of them to saddles, and drove the bonds from 26 other starts, and found 2 paths, repeats included. 3 of the lowest paths were then tried in DFT. The record gives one that runs downhill from the gas if there is one, and otherwise the lowest, preferring those without side reactions. Each saddle has a negative curvature in DFT, and was followed down on both sides. A lower path, or another reaction altogether, may exist. Any barrier between the gas and the path's start wasn't searched for in DFT. Beside those counts, a second search from 40 new starts, with another learned potential, offered DFT two further paths. The path that is given came from it. The lowest product was also sought by a second search, from new starts.", "clusters": "A value “on a cluster” is the slab's in HSE06-D3(BJ), plus the named method's less HSE06-D3(BJ)'s on CH11F2Si4, which is cut from each structure around the reacting atoms, with H on its 8 cut bonds. A gas is its own cluster. Those runs are PySCF's, all-electron and scalar-relativistic (X2C), with density fitting and no counterpoise correction. The functionals are in x2c-TZVPPall with added diffuse functions, and the VV10 and rVV10 terms are evaluated on densities that were converged without them. CCSD(T) is on restricted Hartree–Fock orbitals in x2c-TZVPPall, with a frozen core, and without the empty natural orbitals that MP2 and HSE06 hardly fill. MP2 adds those orbitals and the step to x2c-QZVPPall with diffuse functions, without extrapolating. Whatever the cluster leaves out, such as most of a molecule's binding by dispersion, stays the hybrid's. As a test of the cut, the change from r²SCAN+rVV10 to HSE06-D3(BJ) in the barrier differs by 0.05 eV between cluster and slab, or 5% of that value. In six steps of deposition, ωB97M-V's values on a cluster lay a mean 0.07 eV (6%) from its values on the whole slab in our DFT code, mostly binding more, and 0.19 eV (25%) for one adsorption.", "zero_point_terms": "They are harmonic, from the vibrations of 10 atoms at and around the reacting bonds, with all the others held. DFT's are from central differences of 0.03 Å, which soften the turning of an X–H, so that a free H₂'s or HF's reads up to about 200i cm⁻¹. "}, "known_errors": ["For five abstractions of H from silanes and germane by H or Br atoms in the gas, whose measured activation energies are 0.03 to 0.22 eV, r²SCAN+rVV10 and HSE06-D3(BJ) gave no barrier, and CCSD(T) on r²SCAN+rVV10's paths was 67% too low, so all missed our mark. These checks, and any counts of repeated searches, are from calculations in our DFT code, another code. The quickest 26 of 28 steps that were searched afresh in both codes had the same sort of outcome, though in one a search found only a part of the path. Their r²SCAN+rVV10 barriers and other energies differed by a mean 0.018 eV (under 2%), and by at most 0.05 eV but for two reaction energies (0.13 and 0.28 eV), whose searches probably found different products. The other 2 weren't compared.", "In a random 44 steps with a whole barrier, a harder search from another seed moved that by a mean 0.04 eV (3%), and lowered no highest saddle by over 0.05 eV, but in two it found only a barrier 0.3 or 0.5 eV (5 or 48%) higher. Of eight with a partial or stray path, it lowered one by 1.05 eV (75% of those barriers' mean). Of 11 with no barrier, it gave a saddle in one. ", "Energies are electronic ones, extrapolated to no smearing, with no zero-point, thermal or entropy terms and no spin–orbit coupling. They hold for this slab and coverage, and the slab's size wasn't varied for this case."], "doubts": ["Semilocal DFT spreads an unpaired electron too widely, which usually lowers a radical's barriers, and can remove them.", "This is the flat monohydride, whereas a wafer that was last cleaned in HF is rougher and richer in H."], "reacting_bonds": {"mechanism_searched": "The reacting Si atom takes F from the molecule, whose rest leaves as a radical. Its taking H instead wasn't searched, and may be easier.", "site_and_mechanism": "directly", "bonds_to_form": ["Si49–F83"], "bonds_to_break": ["F83–C80"]}, "outcome": "One saddle was found on the path.", "values": [{"quantity": "barrier", "definition": "The energy of the saddle less that of the path's start.", "eV": {"r²SCAN+rVV10": 0.98, "CCSD(T) on a cluster": 1.44, "HSE06-D3(BJ)": 1.24, "rev-vdW-DF2": 0.81, "RPBE": 0.89, "ωB97M-V on a cluster": 1.3}, "agreement": "The slab's 3 methods with dispersion span 0.43 eV, or 44% of r²SCAN+rVV10's value.", "zero_point_term_to_add_eV": {"r²SCAN+rVV10": -0.08}}, {"quantity": "saddle's energy from the gas", "definition": "The energy of the saddle less that of the reactants apart. It's negative where the saddle lies below the gas's level.", "eV": {"r²SCAN+rVV10": 0.77, "CCSD(T) on a cluster": 1.26, "HSE06-D3(BJ)": 1.06, "rev-vdW-DF2": 0.62, "RPBE": 1.02, "ωB97M-V on a cluster": 1.12}, "agreement": "The slab's 3 methods with dispersion agree on the sign, and span 0.44 eV, or 57% of r²SCAN+rVV10's value. RPBE, without dispersion, has the same sign as r²SCAN+rVV10.", "zero_point_term_to_add_eV": {"r²SCAN+rVV10": -0.06}}, {"quantity": "reverse barrier", "definition": "The energy of the saddle less that of the path's end.", "eV": {"r²SCAN+rVV10": 1.67, "CCSD(T) on a cluster": 2.07, "HSE06-D3(BJ)": 1.72, "rev-vdW-DF2": 1.32, "RPBE": 1.36, "ωB97M-V on a cluster": 1.93}, "agreement": "The slab's 3 methods with dispersion span 0.40 eV, or 24% of r²SCAN+rVV10's value.", "zero_point_term_to_add_eV": {"r²SCAN+rVV10": 0.04}}, {"quantity": "largest rise", "definition": "Each method's own largest rise from one state to a later one, between the reactants and the products, among the states that it calculated. In r²SCAN+rVV10 it's from the path's start to the saddle.", "eV": {"r²SCAN+rVV10": 0.98, "CCSD(T) on a cluster": 1.44, "HSE06-D3(BJ)": 1.24, "rev-vdW-DF2": 0.81, "RPBE": 1.02, "ωB97M-V on a cluster": 1.3}, "agreement": "The slab's 3 methods with dispersion span 0.43 eV, or 44% of r²SCAN+rVV10's value.", "zero_point_term_to_add_eV": {"r²SCAN+rVV10": -0.08}}, {"quantity": "adsorption energy", "definition": "The energy of the path's start less that of the reactants apart. It's negative where the gas binds, before it reacts. Only places near the reacting sites were searched.", "eV": {"r²SCAN+rVV10": -0.2, "CCSD(T) on a cluster": -0.17, "HSE06-D3(BJ)": -0.18, "rev-vdW-DF2": -0.18, "RPBE": 0.12, "ωB97M-V on a cluster": -0.18}, "agreement": "The slab's 3 methods with dispersion agree on the sign, and span 0.02 eV, or 10% of r²SCAN+rVV10's value. RPBE, without dispersion, has the opposite sign to r²SCAN+rVV10.", "zero_point_term_to_add_eV": {"r²SCAN+rVV10": 0.02}}, {"quantity": "reaction energy", "definition": "The energy of the products apart less that of the reactants apart. It's negative where the step releases energy. The surface after was relaxed from this path's end, and may not be in its lowest form.", "eV": {"r²SCAN+rVV10": -0.67, "CCSD(T) on a cluster": -0.61, "HSE06-D3(BJ)": -0.48, "rev-vdW-DF2": -0.49, "RPBE": -0.5, "ωB97M-V on a cluster": -0.62}, "agreement": "The slab's 3 methods with dispersion agree on the sign, and span 0.19 eV, or 28% of r²SCAN+rVV10's value. RPBE, without dispersion, has the same sign as r²SCAN+rVV10.", "zero_point_term_to_add_eV": {"r²SCAN+rVV10": -0.15}}, {"quantity": "reaction energy before anything leaves", "definition": "The energy of the path's end less that of the reactants apart.", "eV": {"r²SCAN+rVV10": -0.9, "CCSD(T) on a cluster": -0.8, "HSE06-D3(BJ)": -0.67, "rev-vdW-DF2": -0.69, "RPBE": -0.35, "ωB97M-V on a cluster": -0.81}, "agreement": "The slab's 3 methods with dispersion agree on the sign, and span 0.23 eV, or 26% of r²SCAN+rVV10's value. RPBE, without dispersion, has the same sign as r²SCAN+rVV10.", "zero_point_term_to_add_eV": {"r²SCAN+rVV10": -0.1}}, {"quantity": "desorption energy of what leaves", "definition": "The energy of the products apart less that of the path's end. It includes the surface's relaxation afterwards, and no barrier to it was searched for.", "eV": {"r²SCAN+rVV10": 0.23, "CCSD(T) on a cluster": 0.19, "HSE06-D3(BJ)": 0.18, "rev-vdW-DF2": 0.2, "RPBE": -0.16, "ωB97M-V on a cluster": 0.2}, "agreement": "The slab's 3 methods with dispersion agree on the sign, and span 0.05 eV, or 22% of r²SCAN+rVV10's value. RPBE, without dispersion, has the opposite sign to r²SCAN+rVV10.", "zero_point_term_to_add_eV": {"r²SCAN+rVV10": -0.04}}], "rate_constants": {"about": "log₁₀ of rates in s⁻¹ over one saddle at one site, by harmonic transition-state theory. Each takes its method's energies, and r²SCAN+rVV10's quantum vibrations of the atoms that the zero-point terms cover, with those under 50 cm⁻¹ raised to that. The spread is that of the methods with dispersion. It isn't the whole error, since tunnelling, other paths, anharmonic motion and the other atoms' entropy are left out. None is given where a barrier is too low for the theory, or from a molecule that the method binds by under 3kT. They haven't been checked against measurements, and aren't rates of growth or etching.", "tables": [{"of": "From the gas over the saddle. It's for a free site and an ideal gas at 1 Torr, and holds while adsorbed molecules mostly desorb again. None is given where they would mostly fill the site.", "rates": [{"celsius": 25, "log10_per_second": {"r²SCAN+rVV10": -10.3, "CCSD(T) on a cluster": -18.6, "HSE06-D3(BJ)": -15.1, "rev-vdW-DF2": -7.8, "RPBE": -14.5, "ωB97M-V on a cluster": -16.2}, "spread_in_decades": 10.8}, {"celsius": 250, "log10_per_second": {"r²SCAN+rVV10": -4.7, "CCSD(T) on a cluster": -9.4, "HSE06-D3(BJ)": -7.4, "rev-vdW-DF2": -3.2, "RPBE": -7.0, "ωB97M-V on a cluster": -8.0}, "spread_in_decades": 6.2}, {"celsius": 600, "log10_per_second": {"r²SCAN+rVV10": -1.4, "CCSD(T) on a cluster": -4.2, "HSE06-D3(BJ)": -3.0, "rev-vdW-DF2": -0.5, "RPBE": -2.8, "ωB97M-V on a cluster": -3.4}, "spread_in_decades": 3.7}]}, {"of": "From the path's start over the saddle. The molecule can desorb instead, so this doesn't rank gases by how readily they react.", "rates": [{"celsius": 25, "log10_per_second": {"r²SCAN+rVV10": -2.9, "CCSD(T) on a cluster": -10.7, "HSE06-D3(BJ)": -7.3, "rev-vdW-DF2": -0.1, "RPBE": null, "ωB97M-V on a cluster": -8.4}, "spread_in_decades": 10.6}, {"celsius": 250, "log10_per_second": {"r²SCAN+rVV10": 3.7, "CCSD(T) on a cluster": -0.7, "HSE06-D3(BJ)": 1.2, "rev-vdW-DF2": 5.4, "RPBE": null, "ωB97M-V on a cluster": 0.6}, "spread_in_decades": 6.1}]}, {"of": "Backwards from the path's end over the saddle. The molecule can desorb instead, so this doesn't rank gases by how readily they react.", "rates": [{"celsius": 25, "log10_per_second": {"r²SCAN+rVV10": -16.5, "CCSD(T) on a cluster": -23.1, "HSE06-D3(BJ)": -17.4, "rev-vdW-DF2": -10.5, "RPBE": null, "ωB97M-V on a cluster": -20.9}, "spread_in_decades": 12.6}, {"celsius": 250, "log10_per_second": {"r²SCAN+rVV10": -4.1, "CCSD(T) on a cluster": -7.9, "HSE06-D3(BJ)": -4.6, "rev-vdW-DF2": -0.7, "RPBE": null, "ωB97M-V on a cluster": -6.6}, "spread_in_decades": 7.2}]}]}, "notes": ["A separate search over sites and conformers found no product of this equation alone that lies more than 0.05 eV below this path's."], "states": {"about": "All of these are r²SCAN+rVV10's, unless a key names another method. An atom's number is its place in the cell, and a bonded neighbour is any atom within about 1.3 times the sum of the covalent radii, which at a saddle can be a mere contact. Energies count from the surface before the step, with any arriving gas far away. An imaginary wavenumber is from DFT's curvature along a direction that the optimiser's model gave, so its size is roughly a lower limit. Stiff vibrations are the harmonic ones above 1300 cm⁻¹, of the atoms around the reacting bonds alone. An atom's moment is that within its Voronoi cell. A slab's gap and edges are those of the whole thin slab at its k-points, surface states and underside included, so they aren't the material's own. Those points omit Γ, so they can overstate even the slab's gap, and serve only to compare states. Where a molecule has no bound empty level, its LUMO is a state of its box. The dipole is the whole cell's, and is positive where its positive end is on top. Bader's charges are left out where their basins were doubtful, and on a slab with covalent bonds between like atoms, where their signs can mislead. Hirshfeld's are on another scale, and are usually several times smaller. ", "in_order": [{"state": "the surface before the step", "is": "a minimum", "stiff_vibrations_per_cm": [2159], "bonded_neighbours_Å": {"Si49": "Si48 2.34, Si41 2.34, Si52 2.40"}, "hirshfeld_charges_e": {"Si49": 0.01}, "moments_muB": {"cell": 1.0, "Si49": 0.67}, "gap_eV": {"r²SCAN+rVV10": 1.12, "HSE06-D3(BJ)": 1.47}, "band_edges_from_the_vacuum_eV": {"r²SCAN+rVV10": {"highest_filled": -5.1, "lowest_empty": -3.97}, "HSE06-D3(BJ)": {"highest_filled": -5.29, "lowest_empty": -3.82}}, "dipole_e_Å": 0.03}, {"state": "the arriving gas", "is": "a molecule of CH₂F₂", "lengths_Å": {"F83–C80": 1.36}, "stiff_vibrations_per_cm": [1437, 1518, 3028, 3103], "bonded_neighbours_Å": {"C80": "H81 1.09, H82 1.09, F83 1.36, F84 1.36", "F83": "C80 1.36"}, "hirshfeld_charges_e": {"C80": 0.13, "F83": -0.12}, "homo_lumo_gap_eV": {"r²SCAN+rVV10": 8.4, "HSE06-D3(BJ)": 9.16}}, {"state": "the path's start", "is": "a minimum", "energy_eV": -0.2, "lengths_Å": {"Si49–F83": 4.64, "F83–C80": 1.36}, "stiff_vibrations_per_cm": [1432, 1510, 2156, 3032, 3110], "bonded_neighbours_Å": {"Si49": "Si48 2.34, Si41 2.34, Si52 2.40", "C80": "H81 1.09, H82 1.09, F83 1.36, F84 1.37", "F83": "C80 1.36"}, "hirshfeld_charges_e": {"Si49": 0.02, "C80": 0.13, "F83": -0.11}, "moments_muB": {"cell": 1.0, "Si49": 0.65}, "gap_eV": {"r²SCAN+rVV10": 1.13, "HSE06-D3(BJ)": 1.48}, "dipole_e_Å": 0.16}, {"state": "the saddle", "is": "a saddle", "energy_eV": 0.77, "lengths_Å": {"Si49–F83": 2.01, "F83–C80": 1.69}, "angles_deg": {"C80–F83–Si49": 155}, "imaginary_wavenumber_per_cm": 720, "stiff_vibrations_per_cm": [1479, 2147, 3106, 3247], "bonded_neighbours_Å": {"Si49": "F83 2.01, Si48 2.34, Si41 2.34, Si52 2.39", "C80": "H82 1.08, H81 1.08, F84 1.33, F83 1.69", "F83": "C80 1.69, Si49 2.01"}, "hirshfeld_charges_e": {"Si49": 0.08, "C80": 0.12, "F83": -0.14}, "moments_muB": {"cell": 1.0, "Si49": 0.34, "C80": 0.24}, "gap_eV": {"r²SCAN+rVV10": 0.62, "HSE06-D3(BJ)": 0.85}, "dipole_e_Å": 0.45}, {"state": "the path's end", "is": "a minimum", "energy_eV": -0.9, "lengths_Å": {"Si49–F83": 1.62, "F83–C80": 3.01}, "stiff_vibrations_per_cm": [1444, 2154, 3117, 3279], "bonded_neighbours_Å": {"Si49": "F83 1.62, Si41 2.35, Si48 2.35, Si52 2.41", "C80": "H81 1.08, H82 1.08, F84 1.35", "F83": "Si49 1.62"}, "hirshfeld_charges_e": {"Si49": 0.18, "C80": 0.02, "F83": -0.2}, "moments_muB": {"cell": 1.0, "C80": 0.73}, "gap_eV": {"r²SCAN+rVV10": 1.65, "HSE06-D3(BJ)": 2.09}, "dipole_e_Å": 0.12}, {"state": "the surface after the step", "is": "a minimum", "lengths_Å": {"Si49–F83": 1.62}, "stiff_vibrations_per_cm": [2160], "bonded_neighbours_Å": {"Si49": "F83 1.62, Si41 2.35, Si48 2.35, Si52 2.41", "F83": "Si49 1.62"}, "hirshfeld_charges_e": {"Si49": 0.18, "F83": -0.2}, "gap_eV": {"r²SCAN+rVV10": 1.65, "HSE06-D3(BJ)": 2.09}, "band_edges_from_the_vacuum_eV": {"r²SCAN+rVV10": {"highest_filled": -5.44, "lowest_empty": -3.79}, "HSE06-D3(BJ)": {"highest_filled": -5.7, "lowest_empty": -3.61}}, "dipole_e_Å": -0.09}, {"state": "the leaving gas", "is": "a molecule of CH₂F", "stiff_vibrations_per_cm": [1454, 3124, 3287], "bonded_neighbours_Å": {"C80": "H81 1.08, H82 1.08, F84 1.34"}, "hirshfeld_charges_e": {"C80": 0.01}, "moments_muB": {"molecule": 1.0, "C80": 0.73, "F84": 0.11}, "homo_lumo_gap_eV": {"r²SCAN+rVV10": 3.51, "HSE06-D3(BJ)": 4.29}}]}, "structures": {"about": "Positions in Å of the reacting groups and the atoms that hold them, with the vacuum along +z. The minima and saddles are r²SCAN+rVV10's. The slab is periodic in its plane, so two bonded atoms may be printed a cell apart.", "the path's start": "Si41 4.15 6.73 13.72; Si48 1.42 4.00 13.73; Si49 3.25 4.91 14.89; Si52 4.94 3.21 14.93; C80 -0.30 5.88 17.82; H81 -1.17 6.54 17.74; H82 -0.50 4.96 18.39; F83 0.72 6.55 18.41; F84 0.09 5.52 16.56", "the saddle": "Si41 4.14 6.73 13.72; Si48 1.43 4.00 13.71; Si49 3.23 4.92 14.88; Si52 4.92 3.23 14.93; C80 1.04 5.79 17.63; H81 1.16 6.85 17.82; H82 1.21 5.07 18.42; F83 2.35 5.48 16.61; F84 -0.02 5.51 16.88", "the path's end": "Si41 4.16 6.73 13.72; Si48 1.43 4.00 13.73; Si49 3.25 4.92 14.92; Si52 4.95 3.21 14.93; C80 0.12 5.48 17.62; H81 0.55 6.39 18.01; H82 0.22 4.50 18.09; F83 2.89 5.32 16.45; F84 0.02 5.43 16.28"}, "run_times": ["search for the step's paths with the learned potential PET-MAD and D3(BJ) (84 atoms): 1,883 s on 16 vCPUs (AMD EPYC).", "starts for a second search with the learned potential PET-MAD and D3(BJ) (84 atoms): 251 s on 8 vCPUs (AMD EPYC).", "searches for saddles and their ends with a learned potential, and not DFT (84 atoms): 50 s on one shared H100.", "single points on a second search's paths with the learned potential PET-MAD and D3(BJ) (84 atoms): 134 s on 4 vCPUs (AMD EPYC).", "search for the lowest product with the learned potential PET-MAD and D3(BJ) (84 atoms): 138 s on 16 vCPUs (AMD EPYC).", "first guesses at the step's saddles with the learned potential PET-MAD and D3(BJ) (84 atoms): 251 s on 16 vCPUs (AMD EPYC).", "relaxations with a learned potential, and not DFT (80 atoms): 9 s on one shared H100.", "checks of the proposed structures with the learned potential PET-MAD and D3(BJ) (84 atoms): 31 s on 8 vCPUs (AMD EPYC).", "single points of a molecule or a capped cluster in HSE06-D3(BJ), ωB97M-V, r²SCAN+rVV10, in a triple-zeta basis, in PySCF, 7 runs (4 to 18 atoms): 27 to 346 s each on 8 vCPUs (AMD EPYC, Intel Xeon).", "CCSD(T) of a molecule or a capped cluster in a triple-zeta basis, with MP2 in a quadruple-zeta one, in PySCF, 4 runs (13 to 18 atoms): 189 to 1,869 s each on 16 vCPUs (AMD EPYC, Intel Xeon).", "CCSD(T) of a molecule or a capped cluster in a triple-zeta basis, with MP2 in a quadruple-zeta one, in PySCF, 3 runs (4 to 14 atoms): 20 to 119 s each on 8 vCPUs (AMD EPYC, Intel Xeon)."]}